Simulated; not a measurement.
{"formula": "NdTeCl", "space_group": "P4/nmm", "property": "Seebeck coefficient against doping and temperature", "of": {"carriers": "electrons"}, "method": {"name": "Boltzmann equation at a constant relaxation time, on HSE06's bands without spin–orbit coupling, as our own script fitted them to its levels and r²SCAN's", "program": "Our DFT code and BoltzTraP2 26.3.1", "known_error": "In our tests on 16 doped crystals with gaps under 1 eV in r²SCAN, it missed 66 measured coefficients by 20 μV/K in the median, and nine in ten by under 70. Those tests were with spin–orbit coupling. Our checks add no k-points between the lines that a note describes, so a value can occasionally be off by several times what they show, above all where many bands cross near an edge, as in a supercell."}, "notes": ["Each mass is that of one parabolic band with as many electrons and the same conductivity or Seebeck coefficient. Those are of the electrons alone, and count the undoped crystal's own among them.", "The values without an axis are for grains of all orientations side by side.", "While one sign of carrier conducts, the coefficient depends on how the relaxation time changes with energy, and not on its length. The second set of values has scattering in proportion to the density of states, which in doped crystals missed measurements by more, nearly always falling short, and sometimes had the wrong sign.", "The highest power factor is sought among the dopings of 10¹⁷ to 10²¹ per cm³ that give the coefficient the carriers' own sign, and leave the Fermi level within 0.5 eV of the gap.", "Doping only moves the Fermi level in the static crystal's bands, which is crude at 10²¹ per cm³. Phonon drag and polarons are left out, and whether the crystal can be so doped or so heated isn't calculated.", "The remaining notes are on the crystal's structure and ground state.", "Nd is calculated as trivalent, with its 4f electrons held in the core, so their moment and levels are left out. Its PAW file is pslibrary's, regenerated with an added f projector that was set by agreement with VASP.", "With spin–orbit coupling a gap in r²SCAN+rVV10 is usually too narrow, so it needn't be nearer the real one than the gap without.", "The ground state's values with spin–orbit coupling are our DFT code's without it, plus the changes that VASP finds in r²SCAN, since our DFT code can't add it with our PAW files that hold 4f electrons in the core."], "caution": "Some of these results are doubtful; see the notes after them.", "values": {"net_doping_per_cm3": [1e+18, 1e+19, 1e+20, 1e+21], "seebeck_coefficient_microvolt_per_K": {"300 K": [-373, -185, -54, null], "600 K": [-462, -267, -102, null], "900 K": [-500, -318, -140, null]}, "seebeck_coefficient_with_scattering_by_density_of_states_microvolt_per_K": {"300 K": [-329, -147, -33, null], "600 K": [-416, -223, -67, null], "900 K": [-462, -271, -98, null]}, "seebeck_coefficient_by_axis_microvolt_per_K": {"a": {"300 K": [-373, -185, -54, null], "600 K": [-462, -268, -103, null], "900 K": [-499, -320, -142, null]}, "c": {"300 K": [-373, -185, -53, null], "600 K": [-460, -266, -97, null], "900 K": [-503, -312, -128, null]}}, "conductivity_over_relaxation_time_1e18_per_ohm_m_s": {"300 K": [0.079, 0.78, 7.5, null], "600 K": [0.077, 0.77, 7.4, null], "900 K": [0.077, 0.75, 7.3, null]}, "conductivity_over_relaxation_time_by_axis_1e18_per_ohm_m_s": {"a": {"300 K": [0.099, 0.99, 9.5, null], "600 K": [0.098, 0.97, 9.4, null], "900 K": [0.098, 0.95, 9.3, null]}, "c": {"300 K": [0.037, 0.37, 3.5, null], "600 K": [0.036, 0.36, 3.4, null], "900 K": [0.035, 0.35, 3.3, null]}}, "undoped_seebeck_coefficient_microvolt_per_K": {"600 K": -41, "900 K": -62}, "undoped_seebeck_coefficient_with_scattering_by_density_of_states_microvolt_per_K": {"600 K": -647, "900 K": -468}, "undoped_seebeck_coefficient_by_axis_microvolt_per_K": {"a": {"600 K": 24, "900 K": -19}, "c": {"600 K": -582, "900 K": -410}}, "undoped_conductivity_over_relaxation_time_1e18_per_ohm_m_s": {"600 K": 0.00033, "900 K": 0.015}, "undoped_conductivity_over_relaxation_time_by_axis_1e18_per_ohm_m_s": {"a": {"600 K": 0.00044, "900 K": 0.02}, "c": {"600 K": 0.00011, "900 K": 0.0049}}, "undoped_carriers_of_each_sign_per_cm3": {"600 K": 2300000000000000.0, "900 K": 1.2e+17}, "fermi_level_above_the_conduction_band_bottom_eV": {"300 K": [-0.05, 0.03, 0.19, null], "600 K": [-0.15, -0.02, 0.18, null], "900 K": [-0.27, -0.08, 0.16, null]}, "conductivity_mass_in_electron_masses": {"300 K": [0.36, 0.36, 0.37, null], "600 K": [0.37, 0.37, 0.38, null], "900 K": [0.37, 0.38, 0.39, null]}, "seebeck_mass_in_electron_masses": {"300 K": [0.39, 0.39, 0.39, null], "600 K": [0.39, 0.39, 0.4, null], "900 K": [0.39, 0.39, 0.4, null]}, "highest_power_factor_over_relaxation_time_1e10_W_per_m_K2_s": {"300 K": 2.9, "600 K": 7.9, "900 K": 14}, "doping_at_that_power_factor_per_cm3": {"300 K": 2e+19, "600 K": 6e+19, "900 K": 1e+20}, "seebeck_coefficient_at_that_power_factor_microvolt_per_K": {"300 K": -133, "600 K": -134, "900 K": -137}, "gap_of_these_bands_eV": 1.0}, "structure": {"origin_choice": 2, "cell": {"a": 4.453, "c": 8.188}, "sites": [["Nd", "2c", 0.25, 0.25, 0.2393], ["Te", "2c", 0.25, 0.25, 0.6357], ["Cl", "2a", 0.75, 0.25, 0]], "relaxed_in": "r²SCAN+rVV10", "starting_structure": "a calculated one from the Materials Project"}, "ground_state": {"method": "r²SCAN+rVV10", "program": "our DFT code", "energy_above_hull_meV_per_atom": 0, "magnetic_order_without_4f_moments": "none"}, "notes_on_the_results": {"notes": ["The bands are r²SCAN's, corrected by a fit to HSE06's own levels at 60 k-points. Near the edges the fit misses a point that is left out of it by about 3 meV, on average.", "The bands have a gap of 1.00 eV, against a gap of 0.75 eV in r²SCAN. The 4f electrons of Nd are held in the core. That leaves out their moments, which would scatter the carriers, and their levels, which may lie in the gap and trap them.", "Within 0.3 eV of their bottom, the conduction bands have minima at Γ (one valley).", "These bands leave out spin–orbit coupling, which our DFT code can't give with the PAW files that we made to hold 4f in the core. It would change the coefficient wherever it splits or moves a band's edge. In VASP's r²SCAN, the bands have a gap of 0.43 eV with it, and a gap of 0.74 eV without.", "The sums count the calculated bands' states within 1.2 eV of the band edges, with BoltzTraP2's limit on the Fermi function's argument (fd._FD_XMAX) set to 60. For the second set, our script finds the mean squared velocity at each energy in bins of 0.005 meV, on up to eight randomly shifted k-meshes.", "BoltzTraP2 interpolated the bands from 322 k-points that symmetry leaves distinct, and misses further points near the edges by about 2 meV. The crystal's lattice planes lie up to 8.2 Å apart, so each k-point near a band edge was put on a line of 12 across the zone, at right angles to those planes. As a check, the sums were repeated with lines of half as many, and with a Fourier series that is smoother from one line to the next, each time with other random shifts. That changes the given tables of Seebeck coefficients and conductivities by 2% or less, with a coefficient's size taken as at least 86 μV/K and at most 500.", "The undoped crystal's own electrons and holes change the coefficient by 10 μV/K or more up to 10¹⁸ per cm³ at 900 K, and the second set's often at heavier doping and lower temperature too. Those values hang on the gap, and on giving electrons and holes the same relaxation time.", "The undoped values hang on the gap, and the coefficient above all on the assumption that electrons and holes have the same relaxation time. At 600 K they hold only for a perfect crystal, since a real one's defects can outnumber so few carriers. At 300 K so few carriers cross the gap that they aren't given.", "A null Seebeck coefficient at one doping is where the Fermi level would lie over 0.5 eV beyond the gap, which wasn't calculated.", "The remaining notes are on the crystal's structure and ground state.", "The ground state's band edges weren't searched for again with spin–orbit coupling, so its gap with that may be too wide.", "At its size, the gap in r²SCAN+rVV10 is typically 20 to 40% too narrow, by our tests, and can be under half the real one."]}, "run_times": {"this_property": ["Our DFT code, r²SCAN single point, 2 runs (6 atoms): 5 s (75 k-points) and 7 s (216 k-points) on 4 vCPUs.", "Our DFT code, r²SCAN single point with band energies, 9 runs (6 atoms, 128 k-points): from 5 s (bands at 3 k-points) to 11 s (bands at 56 k-points) on 4 vCPUs, summing to 73 s.", "Gaussian-process model of a hybrid's correction to the bands, 3 runs: 1 s each on 4 vCPUs (AMD EPYC), summing to 3 s.", "Our DFT code, HSE06 single point with band energies, 2 runs (6 atoms, 75 k-points, light settings): 2.6 min (bands at 20 k-points) and 3.3 min (bands at 28 k-points) on 16 vCPUs (AMD EPYC).", "Our DFT code, r²SCAN single point with band energies (6 atoms, 128 k-points, bands at 191 k-points): 14 s on 16 vCPUs (Intel Xeon).", "BoltzTraP2, band interpolation and Boltzmann transport, 3 runs (6 atoms, 4 bands): from 16 s to 19 s (both of those: 322 irreducible k-points) on 4 vCPUs (Intel Xeon), summing to 53 s.", "BoltzTraP2, band interpolation and search for valleys (6 atoms, 4 bands, 137 irreducible k-points): 12 s on 4 vCPUs (Intel Xeon).", "Together these used 1.8 vCPU-hours."]}}